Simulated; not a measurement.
{"formula": "La3Rh4Bi2Sb2", "space_group": "P-3m1", "property": "Bader charges", "method": {"name": "r²SCAN, with Bader's analysis of the density", "program": "our DFT code", "known_error": "In our tests on over 100 crystals, our DFT code's and VASP's mean charges of an element differed by 0.01 e in the median, and by about 0.3 e at most, in perchlorates, where our DFT code's match a calculation with all the electrons."}, "notes": ["Sites are numbered by element in the order of the structure's list, and are given only where an element's atoms differ by 0.05 e or more.", "A Bader charge is not an oxidation state: in a salt it's usually smaller, and in an alloy it also counts how the atoms share the space.", "Our own script averages the atoms' charges, and gives any maximum of the density on a bond between two like atoms of a non-metal or metalloid to those atoms.", "Electrons between the atoms, as in an electride, count as an atom's unless the density has a maximum there.", "The values leave out spin–orbit coupling."], "values": {"mean_charges_e": {"La": 1.5, "Rh": -0.91, "Bi": 0.13, "Sb": -0.57}, "charges_of_unlike_sites_e": {"La1": 1.56, "La2": 1.47, "Rh1": -0.94, "Rh2": -0.87}, "mean_basin_volumes_Å3": {"La": 21.7, "Rh": 23.5, "Bi": 27.2, "Sb": 26.5}}, "structure": {"cell": {"a": 4.66, "c": 14.157}, "sites": [["La", "1a", 0, 0, 0], ["La", "2c", 0, 0, 0.2764], ["Rh", "2d", "1/3", "2/3", 0.1281], ["Rh", "2d", "1/3", "2/3", 0.626], ["Bi", "2d", "1/3", "2/3", 0.4311], ["Sb", "2d", "1/3", "2/3", 0.8471]], "relaxed_in": "r²SCAN", "starting_structure": "a calculated one from the Alexandria database"}, "ground_state": {"method": "r²SCAN", "program": "our DFT code", "energy_above_hull_meV_per_atom": 107, "magnetic_order": "none"}, "run_times": {"this_property": ["Our DFT code, r²SCAN single point with Bader charges (11 atoms, 432 k-points): 51 s on 4 vCPUs (Intel Xeon)."]}}